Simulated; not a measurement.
{"material": "A free film of polar orthorhombic (Pca2₁) Hf0.5Zr0.5O2 with (011) faces, 12 layers of cations thick, at its crystal's own lattice, with 1 × (OH⁻ added on the polarisation's positive face and H⁺ added on its negative one) in the cell", "series": ["A free film of polar orthorhombic (Pca2₁) Hf0.5Zr0.5O2 with (011) faces, at its crystal's own lattice, with 1 × (OH⁻ added on the polarisation's positive face and H⁺ added on its negative one) in the cell. What changes is the thickness.", "A free film of polar orthorhombic (Pca2₁) Hf0.5Zr0.5O2 with (011) faces, 12 layers of cations thick, at its crystal's own lattice. What changes is what cancels the polarisation's bound charge.", "A free film of a compound in the phase polar orthorhombic (Pca2₁) with (011) faces, 12 layers of cations thick, at its crystal's own lattice, with 1 × (OH⁻ added on the polarisation's positive face and H⁺ added on its negative one) in the cell. What changes is the compound."], "method": "Plane-wave PAW DFT in VASP 6.6.1, with static nuclei and a 600 eV cutoff, on a neutral periodic film of Zr12Hf12O49H2 with 14 Å of vacuum and a dipole correction. It was cut from the crystal's r²SCAN+rVV10 structure (indexed on a cell of 5.248, 5.039 and 5.061 Å at 90.0°, 90.2° and 90.0°), with a face of 5.248 × 7.142 Å at 89.9°. Hf and Zr fill alternate planes, which cross the film. Energies are on a 2×1 k-mesh that is shifted off Γ. Levels are on a 2×2 one with Γ, which can miss a band's edge, and so are HSE06's energies, as differences from r²SCAN+rVV10's. One-shot HSE06 is HSE06's energy and levels on r²SCAN+rVV10's orbitals, without self-consistency. There is no vibrational energy, substrate or electrode. The learned potential PET-MAD, with an electrostatic term of ours, relaxed 1072 arrangements of a face on 2 cuts of the crystal, with the inside held, and then 60 whole films. It also relaxed 4 starts made from the forms that like films take at another thickness or strain, in a smaller cell or in a like compound, or from its own with Hf and Zr exchanged. With steps from PET-MAD, r²SCAN+rVV10 relaxed 5 structures, and this is the lowest that keeps the phase. The others ended +0.00, +0.09, +0.12 and +0.15 eV from it. No larger cell was searched, and no other phase unless this film or a like one fell into it. Every atom was free, with no symmetry. The other functionals' values are single points on that structure and on its crystal's. By our own marks, a film keeps its phase if at most a twentieth of its middle layers' bonds break, as few are new, and as vectors they lie within 0.35 Å of the crystal's on average. A bond that moves by over 1.2 Å counts as broken.", "known_errors": ["We have no measured energy for this sort of ending.", "The crystals' ionisation energies in HSE06, one-shot or self-consistent, against 9 from photoemission on oxides and GaN: 7% off on average (our mark is 10%), and 3 are too large in size; the changes between them are 71% off (mark 50%), and 24 of 27 go the right way. This missed our marks.", "A search with twice the effort, from another seed, found a lower form, by over 0.02 J/m², in 3 of 34 films with an ending or moved ions that keep their phase. The largest gain was 0.09 J/m², or 8% of their mean surface energy.", "The records give the forms so found, but a film with no such start may have missed as much.", "With hydrogen on the faces, the levels depend on which of several nearly tied arrangements is lowest. In 33 of our first 94 watered films with several forms, those within 0.1 eV of each other differed by over 0.5 eV in the vacuum's step, and by up to 1.9 eV, or 30% of an ionisation energy.", "In PBEsol, Quantum ESPRESSO's energies for each area differ from VASP's by 1.1% on average, in 82 of our bare films.", "On average over the 306 of our bare Hf0.5Zr0.5O2 films that had both, one-shot HSE06 differs from self-consistent HSE06 by 0.2% in the energy for each area, +0.05 eV (+0.6%) in the ionisation energy and +0.13 eV (+2.4%) in the gap."], "doubts": ["Some of these results are doubtful; see the notes after them."], "thickness_at_the_crystal's_density_nm": 2.14, "r²SCAN+rVV10_phase": "Of the 81 bonds that its middle has as cut, it has broken 0, and it has made 0 new. As vectors they lie 0.03 Å from the crystal's. The coordination there is 6.8. So it keeps its phase.", "energies": {"about": "The film's energy over that of its crystal and the gases, for the area of its two faces, so it's their mean. The cell takes up 1 H2O, as free molecules at 0 K.", "surface_energy_J_per_m2": {"r²SCAN+rVV10": 1.399, "r²SCAN": 1.177, "PBEsol": 1.091, "LDA": 1.251, "one-shot HSE06": 1.086, "spread_as_percent_of_the_main_value": 22}, "the_compound's_usual_phase": "monoclinic (P2₁/c)", "the_film's_energy_over_that_phase's_crystal_and_the_gases_meV_per_cation": {"r²SCAN+rVV10": 311.4, "r²SCAN": 284.1, "PBEsol": 267.9, "LDA": 287.1, "one-shot HSE06": 277.8}, "its_own_crystal's_part_of_that_meV_per_cation": {"r²SCAN+rVV10": 38.7, "r²SCAN": 54.6, "PBEsol": 55.2, "LDA": 43.3, "one-shot HSE06": 66.1}, "energy_of_the_change_from_the_bare_film_eV": {"for": "each pair of charges", "r²SCAN+rVV10": -4.087, "r²SCAN": -3.881, "PBEsol": -3.758, "LDA": -4.174, "one-shot HSE06": -3.585, "methods_agree_on_the_sign": "yes"}}, "r²SCAN+rVV10_stress": {"about": "The film's stress beyond its crystal's, as the mean of its two faces. It's positive where a face would shrink, and x is along the cell's first axis.", "surface_stress_N_per_m": {"xx": -0.02, "yy": 3.79, "xy": 0.04}}, "r²SCAN+rVV10_polarisation": {"the_crystal's_bound_charge_by_formal_charges": "0.91 e on each face of the cell (39 μC/cm²), positive on the bottom", "opposite_charge_of_the_moved_ions_e": 1, "cations'_mean_shift_against_the_anions_along_x_y_and_the_normal_A": {"in_the_crystal": [0.016, 0.204, -0.203], "in_the_film's_middle": [0.014, 0.202, -0.218]}, "about_that_shift": "The film's is the crystal's, plus the mean change in each middle cation's offset from the centre of the 8 anions that are its nearest in the unstrained crystal.", "that_shift_in_the_middle_along_the_crystal's_as_percent_of_it": 103}, "levels_eV": {"the_top's_vacuum_over_the_bottom's": {"r²SCAN+rVV10": -1.38, "r²SCAN": -1.4, "PBEsol": -1.22, "LDA": -1.16}, "about_the_edges": "Against the vacuum beside each face. The film's own edges are its last filled and first empty levels, wherever in the film they lie. The crystal's edges are those of the bulk, placed by the mean potential at the middle layers' cations, so they leave out surface states and confinement.", "the_film's_own_edges": {"r²SCAN+rVV10": {"top": {"ionisation_energy": 5.64, "electron_affinity": 1.81}, "bottom": {"ionisation_energy": 7.04, "electron_affinity": 3.2}, "gap": 3.83}, "one-shot HSE06": {"top": {"ionisation_energy": 6.4, "electron_affinity": 1.38}, "bottom": {"ionisation_energy": 7.79, "electron_affinity": 2.77}, "gap": 5.02}}, "the_crystal's_edges": {"r²SCAN+rVV10": {"top": {"ionisation_energy": 6.07, "electron_affinity": 1.49}, "bottom": {"ionisation_energy": 7.46, "electron_affinity": 2.88}, "gap": 4.58}, "one-shot HSE06": {"top": {"ionisation_energy": 6.82, "electron_affinity": 1.02}, "bottom": {"ionisation_energy": 8.21, "electron_affinity": 2.42}, "gap": 5.79}}, "change_in_the_crystal's_ionisation_energy_from_the_bare_film_as_the_faces'_mean": {"r²SCAN+rVV10": 0.27, "one-shot HSE06": 0.26, "methods_agree_on_the_sign": "yes"}}, "r²SCAN+rVV10_structure": {"about": "Coordinations are Hoppe's effective ones, with their weighted bond lengths. An anion's charge is Bader's, with its hydrogens'. A face's anions are those down to 1.2 Å under its outer layer of cations.", "space_group_within_0.05_A": "P1", "its_cut_leaves_two_like_faces": false, "the_crystal": {"coordination": 6.8, "bond_A": 2.139, "bader_charge_e": 2.67, "anions": ["4 O on 3 cations at 2.11 Å, -1.33 e", "4 O on 4 cations at 2.18 Å, -1.34 e"]}, "layers_of_cations_from_the_top": {"coordination": [5.3, 6.8, 6.7, 6.8, 6.8, 6.8, 6.8, 6.8, 6.7, 6.8, 6.5, 5.6], "bond_A": [2.087, 2.146, 2.137, 2.139, 2.14, 2.14, 2.139, 2.14, 2.14, 2.143, 2.134, 2.083], "bader_charge_e": [2.62, 2.68, 2.67, 2.67, 2.67, 2.67, 2.67, 2.67, 2.67, 2.66, 2.65, 2.62]}, "spacings_between_them_A": [1.612, 1.869, 1.753, 1.809, 1.769, 1.802, 1.76, 1.826, 1.727, 1.977, 1.387], "their_changes_from_the_crystal's_percent": [-9.3, 4.2, -1.4, 0.8, -0.4, 0.4, -0.9, 1.8, -2.8, 10.2, -22.0], "each_face's_anions_and_any_foreign_ones_inside": {"top": ["1 O on 2 cations at 2.06 Å, -1.31 e", "3 O on 3 cations at 2.12 Å, -1.31 e", "1 OH on 2 cations at 2.21 Å, -0.72 e"], "bottom": ["1 O on 2 cations at 1.98 Å, -1.25 e", "3 O on 3 cations at 2.10 Å, -1.30 e", "1 OH on 1 cation at 1.93 Å, -0.63 e"]}, "cell_A": [[5.248, 0.0, 0.0], [0.018, 7.142, 0.0], [0.0, 0.0, 36.9]], "fractional_positions": {"H": "0.9994 0.8951 0.8099; 0.0596 0.8645 0.1901", "O": "0.3797 0.9645 0.8079; 0.2567 0.4947 0.7953; 0.8579 0.8757 0.7934; 0.7237 0.4523 0.7877; 0.1115 0.2079 0.7590; 0.2161 0.7458 0.7462; 0.6151 0.1361 0.7444; 0.7136 0.7119 0.7382; 0.3424 0.4575 0.7118; 0.8456 0.3927 0.6992; 0.2509 0.0002 0.6974; 0.7491 0.9599 0.6888; 0.1105 0.7140 0.6628; 0.2197 0.2504 0.6492; 0.6109 0.6359 0.6485; 0.7206 0.2135 0.6416; 0.3513 0.9596 0.6146; 0.8491 0.8918 0.6010; 0.2535 0.5032 0.6005; 0.7542 0.4645 0.5928; 0.1142 0.2145 0.5666; 0.2226 0.7530 0.5525; 0.6150 0.1408 0.5519; 0.7231 0.7137 0.5445; 0.3530 0.4617 0.5179; 0.8524 0.3931 0.5044; 0.2554 0.0058 0.5037; 0.7559 0.9668 0.4958; 0.1154 0.7164 0.4701; 0.2254 0.2550 0.4556; 0.6188 0.6446 0.4551; 0.7267 0.2152 0.4479; 0.3603 0.9616 0.4223; 0.8615 0.8943 0.4069; 0.2624 0.5105 0.4068; 0.7557 0.4695 0.3996; 0.1182 0.2185 0.3746; 0.6084 0.1322 0.3583; 0.2365 0.7613 0.3576; 0.7358 0.7170 0.3499; 0.8427 0.3768 0.3182; 0.3081 0.4692 0.3165; 0.2465 0.0208 0.3082; 0.7483 0.9721 0.2992; 0.6699 0.6168 0.2683; 0.1618 0.7381 0.2680; 0.2539 0.2542 0.2571; 0.7659 0.2419 0.2551; 0.9926 0.9522 0.2072", "Zr": "0.4405 0.2283 0.7882; 0.9528 0.9682 0.7383; 0.4487 0.7330 0.6941; 0.9543 0.4729 0.6440; 0.4558 0.2410 0.5979; 0.9569 0.9759 0.5462; 0.4583 0.7431 0.5009; 0.9589 0.4777 0.4504; 0.4630 0.2391 0.4041; 0.9577 0.9874 0.3511; 0.4658 0.7498 0.3045; 0.0000 0.4731 0.2707", "Hf": "0.5024 0.7124 0.7857; 0.0022 0.4870 0.7482; 0.5163 0.2261 0.6911; 0.0180 0.9918 0.6462; 0.5190 0.7235 0.5943; 0.0210 0.4937 0.5500; 0.5209 0.2257 0.4977; 0.0231 0.9953 0.4529; 0.5290 0.7325 0.4001; 0.0290 0.5050 0.3596; 0.5233 0.2315 0.2990; 0.0220 0.0221 0.2577"}}, "notes_on_the_results": {"doubts": ["The bare film that its change counts from lies on another cut of the crystal, so that change includes rearranging the film from one cut to the other.", "The bare film that its change counts from is only metastable, 0.46 J/m² over one that has left the phase, in r²SCAN+rVV10."]}, "run_times": ["a crystal's r²SCAN+rVV10 relaxation in VASP, with steps from PET-MAD, 2 runs (12 atoms): 255 to 281 s each on 16 vCPUs (AMD EPYC, Intel Xeon).", "a search of the faces with the learned potential PET-MAD, 6 runs (72 to 75 atoms): 310 to 851 s each on 16 vCPUs (AMD EPYC, Intel Xeon).", "a film's r²SCAN+rVV10 relaxation in VASP, with steps from PET-MAD, 23 runs (72 to 75 atoms): 646 to 8,376 s each on 16 vCPUs (AMD EPYC, Intel Xeon).", "relaxations with the learned potential PET-MAD, 4 runs (72 to 75 atoms): 46 to 209 s each on 8 vCPUs (AMD EPYC, Intel Xeon).", "a film's single points in VASP, in r²SCAN+rVV10, r²SCAN, PBEsol and the LDA, with Bader's charges by critic2, 2 runs (72 to 75 atoms): 1,930 to 1,973 s each on 16 vCPUs (AMD EPYC, Intel Xeon).", "a film's one-shot HSE06 single point in VASP, after one in r²SCAN+rVV10 (75 atoms): 1,613 s on 32 vCPUs (Intel Xeon).", "a crystal's single points in VASP, in r²SCAN+rVV10, r²SCAN, PBEsol and the LDA, with Bader's charges by critic2 (12 atoms): 135 s on 8 vCPUs (AMD EPYC).", "a crystal's one-shot HSE06 single point in VASP, after one in r²SCAN+rVV10, 3 runs (12 atoms): 174 to 210 s each on 8 vCPUs (AMD EPYC).", "a crystal's single points in VASP, in r²SCAN+rVV10, r²SCAN, PBEsol and the LDA, with Bader's charges by critic2, 2 runs (12 atoms): 169 to 322 s each on 16 vCPUs (AMD EPYC).", "a film's one-shot HSE06 single point in VASP, after one in r²SCAN+rVV10 (72 atoms): 2,198 s on 16 vCPUs (AMD EPYC).", "a molecule's r²SCAN+rVV10 relaxation in VASP, and its single points in the other functionals (3 atoms): 457 s on 16 vCPUs (AMD EPYC)."]}